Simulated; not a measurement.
{"material": "amorphous SiO₂/largely crystalline HfO₂ with an oxide layer of 75% Y and 25% Ta", "family": "dipole layers between amorphous silica and largely crystalline hafnia", "design": {"dopant": "Y", "codopant": "Ta", "share": 25}, "added_cations_1e14_per_cm2": {"Ta": 1.81, "Y": 5.44}, "method": "Learned potentials made this structure. NEP89 quenched the two films, and PET-MAD relaxed them, and then, with every mass set to 25 u, melted the middle of the stack at 5000 K, held it at 3200 K for 4.5 ps, cooled it to 1400 K in 9 ps and then to 100 K, and relaxed it. r²SCAN at 500 eV (PAW, Γ point, dipole correction) then relaxed it for up to 12 steps, towards 0.12 eV/Å. Atoms tagged 0 stayed where the potentials put them, and those tagged 2 moved as one body. The undoped stacks' and crystalline oxides' values were calculated beforehand in the DFT code, with the same PAW files. A threshold shift is the vacuum step of a blank, which is the same stack with a layer of HfO₂, less this stack's.", "check_against_measurements": "This method missed its check: for six elements, differences between mean shifts were 0.32 V off, where 0.25 was allowed and predicting no change gives 0.44. That supports a large change's direction, and not its size. The other quantities are unchecked. Measured with Y alone, in other stacks: −0.14 V for 0.1 nm of its oxide, and −0.22 V for 0.7 nm (Zheng et al., IEEE Transactions on Electron Devices, 2022).", "limits": "There is no silicon channel, gate metal or fixed charge, and the layer was put at the interface by hand. The potentials have no explicit long-range electrostatics. PET-MAD's energies favour large dipoles more than r²SCAN's do, so it probably exaggerates differences between layers. The slab's free faces can set its gap. The melt's height is fixed by an assumed volume for each oxide, which the added thickness mostly repeats.", "note": "This is one small glass. Its step scatters from glass to glass by 0.6 to 1.2 V, depending on the layer, so only the mean of many is a prediction. A state's shares are as the DFT code divides it among the atoms, and another division would give other shares.", "zero_of_the_shifts": "The blank only adds HfO₂ to HfO₂, which should shift nothing, yet its vacuum step lies 0.26 ± 0.05 V from that of the stack with no layer, for an unknown cause. So the zero of these shifts is unsure by about that much, and those from the blank were mostly more negative than the measured ones. This layer's mean shift is negative from the blank and positive from the stack with no layer, so the calculation doesn't show which way it moves a threshold.", "threshold_shift_of_all_cells_V": {"mean": -0.205, "standard_error": 0.072, "cells": 128, "mean_from_the_stack_with_no_layer": 0.06}, "r2SCAN": {"vacuum_step_hafnia_less_silica_eV": -1.865, "slab_gap_eV": 4.266, "highest_filled_state_shares": {"O": 0.95, "Si": 0.0, "Hf": 0.01, "Y": 0.03, "Ta": 0.0}, "lowest_empty_state_shares": {"O": 0.4, "Si": 0.0, "Hf": 0.6, "Y": 0.0, "Ta": 0.0}, "threshold_shift_V": -0.03, "largest_force_left_eV_per_angstrom": 0.89, "dopants": {"Ta": {"effective_coordination_number": 4.89, "oxygen_bond_angstrom": 1.923, "share_of_its_oxygens_on_Si": 0.5, "share_of_its_oxygens_on_Hf": 0.3}, "Y": {"effective_coordination_number": 5.21, "oxygen_bond_angstrom": 2.255, "share_of_its_oxygens_on_Si": 0.48, "share_of_its_oxygens_on_Hf": 0.59}}, "Si_O_Si_bridges": 40, "oxygens_on_one_Si": 16, "O_O_bonds": 0}, "structure_from_the_learned_potentials": {"cell_angstrom": [10.5, 10.5, 30.0], "elements": "O O O O Si Si O Si Si Si Si O O Si O O O O Si O O O Si O O O Si Si O Si Si Si Si O O O O Si O O O Si O Si O O O O Si O O O O O O Si Si O Si O O O O O Si O O O O Si O O Hf O O O O O O O O O O O O O O Hf O Hf O Hf O O Hf O O O O O Hf Hf O Hf O O O O O Hf O Hf Hf Hf O Hf O Hf O Hf O O O O O O Hf Hf Hf O Hf O O O Hf Hf Hf O O O O Hf Hf O O Y O O O O O O Ta Y O O Y O Y O Y Ta O O O Y", "tags": "1110011010111111010010010010010001010111011110111000001101001110101001011121111211222112221122121211212122222221122212121212111222121121211211121111111111111111111111", "positions_angstrom": [[1.288, 3.511, 11.027], [10.248, 6.87, 13.071], [10.027, 3.052, 13.008], [1.158, 9.436, 7.569], [10.282, 9.322, 8.375], [6.175, 5.312, 12.894], [4.268, 0.752, 13.635], [3.871, 9.848, 6.883], [0.801, 2.517, 12.242], [7.702, 5.45, 6.835], [3.779, 0.211, 9.76], [4.641, 5.769, 13.233], [1.048, 6.268, 10.887], [10.12, 7.226, 14.63], [4.118, 7.136, 11.073], [0.331, 0.961, 11.796], [6.388, 6.367, 6.636], [6.361, 7.957, 15.612], [8.786, 3.986, 9.228], [4.925, 8.612, 6.713], [10.228, 4.684, 9.318], [4.45, 1.598, 9.205], [5.206, 7.167, 7.396], [8.858, 8.328, 14.794], [5.641, 7.363, 8.961], [8.546, 9.056, 5.795], [3.879, 7.082, 12.68], [4.771, 2.083, 7.692], [7.656, 3.997, 6.1], [1.098, 4.833, 10.101], [1.164, 9.407, 5.957], [3.706, 4.853, 8.292], [9.131, 0.048, 6.198], [4.792, 4.988, 9.522], [3.899, 6.18, 7.356], [8.187, 3.452, 10.567], [9.299, 10.493, 7.828], [6.366, 6.313, 15.685], [1.234, 8.82, 11.959], [4.175, 8.45, 13.496], [9.624, 7.906, 7.915], [7.307, 8.825, 14.6], [2.333, 6.757, 13.1], [8.095, 0.536, 16.212], [4.74, 9.984, 10.857], [0.422, 7.996, 5.549], [2.364, 0.33, 10.52], [6.427, 6.017, 11.395], [5.318, 6.367, 10.232], [3.931, 3.467, 7.46], [6.352, 2.299, 7.559], [4.395, 0.877, 6.648], [0.125, 0.099, 5.492], [2.744, 9.601, 5.698], [0.886, 8.026, 15.277], [3.134, 1.784, 14.212], [9.46, 7.758, 6.279], [6.742, 8.773, 13.098], [7.792, 2.586, 6.906], [8.871, 6.288, 6.059], [6.437, 3.765, 12.921], [5.698, 0.504, 18.605], [9.782, 6.123, 15.736], [8.246, 1.367, 5.916], [0.99, 10.169, 11.064], [8.867, 2.793, 8.117], [2.193, 2.378, 13.082], [2.251, 5.004, 8.99], [7.91, 5.144, 8.44], [1.063, 7.206, 12.18], [3.472, 9.816, 8.471], [0.002, 9.576, 9.932], [1.834, 2.663, 19.197], [3.162, 4.3, 18.907], [1.477, 9.51, 24.506], [5.729, 9.532, 20.693], [0.769, 7.707, 18.597], [8.338, 4.358, 18.79], [3.222, 5.982, 20.854], [6.72, 6.012, 24.508], [3.122, 2.519, 20.857], [2.373, 2.534, 17.181], [1.792, 7.76, 22.689], [9.535, 9.515, 24.456], [9.531, 6.019, 24.463], [0.025, 2.88, 15.823], [0.462, 2.622, 20.696], [5.572, 0.762, 24.077], [4.322, 4.269, 22.496], [8.164, 6.015, 22.986], [8.312, 0.754, 19.141], [4.631, 7.712, 20.383], [4.322, 0.762, 22.49], [7.048, 4.264, 22.693], [7.328, 6.226, 18.982], [7.046, 0.763, 22.692], [0.517, 4.366, 18.657], [4.278, 6.022, 24.454], [8.42, 6.081, 20.778], [2.411, 5.824, 16.95], [5.576, 4.264, 24.08], [4.543, 0.704, 20.395], [7.046, 7.764, 22.695], [4.48, 4.164, 20.468], [1.795, 0.762, 22.688], [9.574, 0.764, 22.502], [9.534, 2.513, 24.457], [6.721, 9.514, 24.508], [1.792, 4.266, 22.683], [2.91, 9.511, 22.972], [4.279, 9.515, 24.445], [9.798, 0.918, 20.386], [2.208, 9.325, 18.82], [0.329, 0.762, 24.083], [9.573, 4.266, 22.503], [5.572, 7.763, 24.081], [3.505, 9.361, 17.041], [0.33, 4.263, 24.084], [8.664, 7.827, 18.803], [0.327, 7.761, 24.087], [3.296, 7.577, 18.91], [1.476, 6.008, 24.507], [8.484, 9.413, 20.869], [1.477, 2.516, 24.5], [0.492, 9.702, 20.167], [3.022, 0.812, 18.96], [3.732, 4.201, 16.722], [2.912, 6.014, 22.975], [8.162, 9.514, 22.984], [4.279, 2.514, 24.444], [9.719, 4.306, 20.391], [6.72, 2.513, 24.504], [3.224, 9.42, 20.742], [5.731, 5.691, 20.11], [8.164, 2.513, 22.983], [9.964, 7.871, 20.401], [2.911, 2.515, 22.97], [5.615, 2.501, 20.463], [8.452, 2.635, 20.852], [9.574, 7.76, 22.502], [0.47, 6.066, 20.562], [1.91, 6.01, 19.036], [7.187, 9.548, 19.204], [4.321, 7.762, 22.492], [3.898, 2.87, 15.148], [7.035, 2.464, 18.775], [7.283, 5.77, 16.925], [7.898, 9.745, 17.212], [2.248, 0.866, 15.26], [4.826, 5.861, 15.982], [5.136, 3.172, 17.666], [1.022, 10.018, 17.345], [0.771, 1.349, 16.498], [4.169, 0.964, 16.997], [7.192, 10.446, 14.947], [7.752, 2.039, 16.645], [9.913, 8.677, 16.987], [9.678, 0.348, 15.834], [8.026, 2.525, 12.383], [0.241, 1.62, 18.401], [9.363, 4.339, 16.769], [5.41, 10.118, 12.603], [6.067, 7.824, 18.861], [6.995, 5.89, 14.228], [6.703, 0.793, 12.224], [3.083, 7.667, 15.758]]}, "structure_after_r2SCAN": {"cell_angstrom": [10.5, 10.5, 30.0], "elements": "O O O O Si Si O Si Si Si Si O O Si O O O O Si O O O Si O O O Si Si O Si Si Si Si O O O O Si O O O Si O Si O O O O Si O O O O O O Si Si O Si O O O O O Si O O O O Si O O Hf O O O O O O O O O O O O O O Hf O Hf O Hf O O Hf O O O O O Hf Hf O Hf O O O O O Hf O Hf Hf Hf O Hf O Hf O Hf O O O O O O Hf Hf Hf O Hf O O O Hf Hf Hf O O O O Hf Hf O O Y O O O O O O Ta Y O O Y O Y O Y Ta O O O Y", "tags": "1110011010111111010010010010010001010111011110111000001101001110101001011121111211222112221122121211212122222221122212121212111222121121211211121111111111111111111111", "positions_angstrom": [[1.212, 3.616, 11.049], [10.326, 7.082, 13.045], [10.054, 3.053, 13.108], [1.158, 9.436, 7.569], [10.282, 9.322, 8.375], [6.324, 5.492, 12.961], [4.307, 0.91, 13.78], [3.871, 9.848, 6.883], [0.817, 2.594, 12.261], [7.702, 5.45, 6.835], [3.721, 0.252, 9.735], [4.738, 5.802, 13.229], [1.058, 6.366, 10.835], [10.22, 7.566, 14.572], [4.19, 7.153, 11.092], [0.338, 1.035, 11.81], [6.388, 6.367, 6.636], [6.523, 8.521, 15.538], [8.786, 3.986, 9.228], [4.925, 8.612, 6.713], [10.211, 4.729, 9.304], [4.45, 1.598, 9.205], [5.206, 7.167, 7.396], [9.032, 8.752, 14.652], [5.641, 7.363, 8.961], [8.546, 9.056, 5.795], [3.946, 7.115, 12.695], [4.771, 2.083, 7.692], [7.656, 3.997, 6.1], [1.077, 4.91, 10.084], [1.164, 9.407, 5.957], [3.706, 4.853, 8.292], [9.131, 0.048, 6.198], [4.795, 4.991, 9.528], [3.899, 6.18, 7.356], [8.196, 3.486, 10.591], [9.299, 10.493, 7.828], [6.428, 6.89, 15.621], [1.358, 8.926, 11.891], [4.253, 8.502, 13.501], [9.624, 7.906, 7.915], [7.505, 9.297, 14.484], [2.387, 6.816, 13.039], [8.296, 1.004, 16.088], [4.569, 9.998, 10.906], [0.422, 7.996, 5.549], [2.276, 0.488, 10.39], [6.493, 6.011, 11.38], [5.352, 6.363, 10.232], [3.931, 3.467, 7.46], [6.352, 2.299, 7.559], [4.395, 0.877, 6.648], [0.125, 0.099, 5.492], [2.744, 9.601, 5.698], [0.997, 8.362, 15.21], [3.226, 2.083, 14.188], [9.46, 7.758, 6.279], [6.834, 9.147, 13.023], [7.792, 2.586, 6.906], [8.871, 6.288, 6.059], [6.844, 4.013, 13.29], [5.946, 1.012, 18.527], [9.793, 6.48, 15.654], [8.246, 1.367, 5.916], [0.981, 10.26, 11.021], [8.867, 2.793, 8.117], [2.281, 2.514, 12.992], [2.251, 5.004, 8.99], [7.91, 5.144, 8.44], [1.138, 7.315, 12.122], [3.472, 9.816, 8.471], [-0.035, 9.615, 9.939], [2.112, 3.182, 19.215], [3.518, 4.804, 18.818], [1.77, 10.04, 24.443], [6.014, 10.077, 20.639], [1.053, 8.224, 18.523], [8.632, 4.866, 18.543], [3.519, 6.506, 20.789], [7.013, 6.542, 24.445], [3.428, 3.042, 20.814], [2.551, 3.045, 17.148], [2.085, 8.289, 22.626], [9.828, 10.045, 24.393], [9.825, 6.549, 24.4], [0.1, 3.449, 15.988], [0.74, 3.1, 20.72], [5.866, 1.292, 24.014], [4.615, 4.799, 22.433], [8.457, 6.545, 22.924], [8.588, 1.259, 19.017], [4.905, 8.237, 20.314], [4.615, 1.292, 22.428], [7.341, 4.794, 22.63], [7.631, 6.722, 18.882], [7.34, 1.293, 22.629], [0.916, 4.851, 18.816], [4.571, 6.552, 24.391], [8.692, 6.566, 20.687], [2.588, 6.283, 16.928], [5.869, 4.793, 24.017], [4.82, 1.224, 20.318], [7.339, 8.294, 22.632], [4.778, 4.697, 20.411], [2.088, 1.292, 22.626], [9.867, 1.293, 22.439], [9.827, 3.043, 24.394], [7.014, 10.044, 24.446], [2.086, 4.796, 22.62], [3.203, 10.041, 22.91], [4.572, 10.044, 24.383], [10.067, 1.426, 20.314], [2.456, 9.843, 18.764], [0.623, 1.291, 24.02], [9.866, 4.796, 22.44], [5.865, 8.293, 24.018], [3.677, 9.863, 16.958], [0.623, 4.792, 24.021], [8.941, 8.352, 18.708], [0.62, 8.29, 24.024], [3.585, 8.108, 18.849], [1.769, 6.538, 24.444], [8.751, 9.94, 20.796], [1.77, 3.045, 24.437], [0.776, 10.209, 20.15], [3.302, 1.324, 18.887], [3.893, 4.644, 16.638], [3.206, 6.543, 22.912], [8.455, 10.044, 22.922], [4.572, 3.044, 24.382], [9.992, 4.805, 20.311], [7.014, 3.043, 24.441], [3.508, 9.943, 20.678], [6.038, 6.17, 20.004], [8.457, 3.043, 22.92], [10.241, 8.397, 20.321], [3.204, 3.045, 22.908], [5.89, 3.026, 20.34], [8.719, 3.167, 20.745], [9.868, 8.29, 22.44], [0.739, 6.634, 20.525], [2.192, 6.521, 19.004], [7.442, 10.068, 19.128], [4.615, 8.292, 22.43], [4.008, 3.228, 15.036], [7.302, 2.964, 18.677], [7.305, 6.325, 16.866], [8.059, 10.23, 17.084], [2.301, 1.31, 15.295], [4.9, 6.416, 15.869], [5.374, 3.64, 17.451], [1.181, 10.544, 17.349], [0.922, 1.904, 16.546], [4.409, 1.44, 16.9], [7.498, 10.938, 14.742], [7.892, 2.493, 16.497], [10.141, 9.184, 16.896], [9.888, 0.853, 15.775], [8.061, 2.528, 12.38], [0.508, 2.116, 18.47], [8.988, 4.686, 16.265], [5.342, 10.306, 12.589], [6.355, 8.337, 18.844], [7.08, 6.364, 14.208], [6.455, 1.08, 12.01], [3.208, 8.11, 15.741]]}, "run_times": ["melt and quench of 2 cells with the learned potential PET-MAD, 64 runs (166 atoms): 3,038 to 5,411 s each on 4 vCPUs (AMD EPYC).", "r²SCAN relaxation, 128 runs (166 atoms): 117 to 782 s each on 16 vCPUs (AMD EPYC, Intel Xeon).", "HSE06 single point, 4 runs (166 atoms): 373 to 841 s each on 16 vCPUs (AMD EPYC, Intel Xeon)."]}